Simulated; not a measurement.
{"formula": "Ti3CoTe", "space_group": "P2_1/m", "property": "a calculation that gave no result", "of": {"calculation": "magnetocrystalline anisotropy", "settings": {"functional": "r2SCAN", "self-consistent": false}}, "method": {"name": "magnetocrystalline anisotropy, for the crystal as relaxed in r²SCAN", "program": "dft"}, "caution": "The crystal's structure or ground state is in some doubt; see the notes after the results.", "structure": {"cell": {"a": 7.041, "b": 3.753, "c": 7.136, "beta": 114.65}, "sites": [["Ti", "2e", 0.0241, 0.25, 0.2113], ["Ti", "2e", 0.3254, 0.25, 0.9145], ["Ti", "2e", 0.6877, 0.25, 0.408], ["Co", "2e", 0.0843, 0.25, 0.5948], ["Te", "2e", 0.6719, 0.25, 0.7993]], "relaxed_in": "r²SCAN", "starting_structure": "a calculated one from the Alexandria database"}, "ground_state": {"method": "r²SCAN", "program": "dft", "energy_above_hull_meV_per_atom": 125, "magnetic_order": "ferromagnetic", "kind_of_order_is_decided_in_this_method": false}, "notes_on_the_results": {"notes": ["The anisotropy is not settled, since the spins' response to spin–orbit coupling could not be solved.", "The remaining notes are on the crystal's structure and ground state.", "The magnetic order is undecided, since the lowest states are too close to rank with confidence. DFT often gives a metal weak moments that the real one lacks, so this one's may not be real."]}, "run_times": {"this_calculation": ["r²SCAN single point with force-theorem magnetic anisotropy, stopped by an error (10 atoms, 250 k-points, spin-polarised): 52 s on 16 vCPUs (AMD EPYC)."]}}